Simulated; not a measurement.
{"property": "adsorption energy", "adsorbate": "HNMe2", "adsorbate_name": "dimethylamine", "adsorbate_formula": "C2H7N", "surface": "bare IrO₂(110)", "series": ["Adsorption of HNMe2 on the bare (110) faces of rutile oxides, changing the metal"], "definition": "The energy of the slab with one adsorbate, less those of the relaxed clean slab and the free adsorbate, so that a negative one means binding. It has no zero-point, thermal or spin–orbit term.", "method": "Plane-wave PAW DFT, with a dipole correction and Gaussian smearing of 0.2 eV, extrapolated to none. r²SCAN+rVV10 relaxed the slabs at a cutoff of 570 eV with a shifted 2×2 mesh, and their energies are single points with a Γ-centred 3×3 mesh. rev-vdW-DF2 and vdW-DF2 each relaxed the lowest structure and its references again, with no search of its own (so a looser form may be lower in it) and with the slab scaled to its own lattice, at 510 eV (570 for vdW-DF2). The free adsorbate is in a box, at Γ with 0.01 eV of smearing, relaxed from a conformer that the learned potential OrbMol chose. The DFT code's cutoffs are the middle of a smooth edge, and its single points have its search for lower electronic states. The slab's runs have no spin.", "slab": "The slab was cut from the bulk crystal, with 3 trilayers. The lowest is held at the bulk's places. Its cell has 72 O and 36 Ir, and one adsorbate on one side, which is 0.83 per nm².", "search": "The learned potential PET-MAD with D3 and another learned potential proposed poses from 240 starts and 48 further moves. DFT took a few steps in 6 trials, and went on to relax 2. The search was for the whole molecule, and didn't look for its reactions, whose products may lie much lower. Starts were put in contact, so a barrier may lie between the gas and a structure here.", "known_errors": "Against 5 measured energies of small molecules on RuO₂, IrO₂ and TiN, r²SCAN+rVV10 failed our check. It missed them by 0.47 eV on average (41% of their mean), mostly binding too strongly. The other methods' errors in the energies were 31% in rev-vdW-DF2, 17% in vdW-DF2 and 36% in RPBE. Against the RPA on its own structures, on Cu, Ru, Mo and TiN, r²SCAN+rVV10 bound molecules more strongly by 0.42 eV on average (44%, in 38 cases), and atoms and radicals by 0.45 eV (12%, in 17). rev-vdW-DF2 did so by 21% and 13%. In 70 random cases, two searches that were at least as thorough as this one differed by over 0.05 eV in five (by up to 1.2 eV, or about 50%), and in a sixth only one of them found a minimum with the molecule whole. So a lower structure is missed in a few per cent or more. In 25 cases, 1.3 to 2 times the area moved the energy by 0.02 eV on average (1%), and 0.19 at most. On ten metallic faces two more held layers moved CO's and O's energies by 0.06 eV on average (2%), and by 0.13 at most.", "notes": ["This thin slab shears by about 0.2 Å across its rows, which a thick one may not."], "adsorption_energy_eV": {"r²SCAN+rVV10": -3.15, "rev-vdW-DF2": -2.88, "vdW-DF2": -2.51}, "agreement": "The 3 functionals agree on the sign. They span 0.64 eV, or 20% of r²SCAN+rVV10's value.", "log10_of_the_desorption_rate_per_s": {"about": "Only an estimate, which takes the binding energy for the barrier. Its prefactor of 1e16 per second is assumed, and could be off by two or three powers of ten. Each 0.1 eV of error in the energy is about another, and r²SCAN+rVV10 mostly binds too strongly, so the true rate is probably higher, and may lie outside the range. A reaction may come first.", "150 °C": {"r²SCAN+rVV10": -22, "range_over_the_functionals": [-22, -14]}, "300 °C": {"r²SCAN+rVV10": -12, "range_over_the_functionals": [-12, -6]}}, "in_r²SCAN+rVV10": {"geometry": {"about": "A bond here is a distance within 0.4 Å of the sum of two covalent radii, or 0.3 Å with H.", "binding": "Its N is bonded to 1 Ir of the surface. It donates 1 hydrogen bond.", "bonds_to_the_surface": {"adsorbate N (which had bonds to 2 C and 1 H) to surface Ir (which had 5 O among its neighbours)": {"ang": [2.1], "bond_index_ICOBI": [0.48]}}, "hydrogen_bonds_ang": [{"adsorbate N–H···O": 1.95}], "height_of_its_lowest_N_over_the_outermost_O_ang": 0.88, "its_most_changed_bonds_free_and_adsorbed_ang": {"C–N": [[1.452, 1.479], [1.452, 1.478]], "N–H": [[1.012, 1.034]], "C–H": [[1.103, 1.092], [1.103, 1.092], [1.09, 1.094], [1.09, 1.094]]}, "angles_free_and_adsorbed_deg": {"at its bonded N": [[109.4, 109.4, 112.1], [108.4, 108.5, 110.3]]}, "largest_move_in_the_slab_but_for_H_ang": {"O": 0.12}, "shortest_distance_to_its_periodic_images_ang": 7.74}, "parts_of_the_energy_eV": {"straining_the_slab": 0.14, "straining_the_adsorbate": 0.07, "joining_the_two_in_those_shapes": -3.36}, "rVV10's_term_within_the_whole_eV": -0.41, "bader_charges_e": {"net_on_the_adsorbate's_atoms": 0.31, "at_its_closest_bonds_before_and_after": {"adsorbate N (which had bonds to 2 C and 1 H)": [-1.03, -1.04], "surface Ir (which had 5 O among its neighbours)": [1.64, 1.71]}}, "dipole_of_the_free_adsorbate_debye": 0.97, "work_function_clean_and_covered_eV": [6.08, 5.1], "d_band_centre_of_the_clean_site_from_the_fermi_level_eV": {"Ir": -1.92}, "other_relaxed_structures": [{"binding": "Its N is bonded to 1 Ir of the surface. It donates 1 hydrogen bond.", "closest_bonds": ["adsorbate N (which had bonds to 2 C and 1 H) to surface Ir (which had 5 O among its neighbours), 2.10 Å"], "energy_from_the_same_zero_eV": -3.12}], "structure": {"about": "In Å, from the slab's nearest atom, with z along the outward normal.", "cell_ang": [[11.395, 0.0, 0.0], [-4.374, 10.522, 0.0], [0.0, 0.0, 30.0]], "adsorbate": ["C 0.79 3.38 1.56", "N 1.54 2.31 0.87", "C 2.81 2.03 1.57", "H -0.21 3.46 1.13", "H 0.68 3.12 2.62", "H 1.33 4.32 1.46", "H 0.96 1.45 0.89", "H 3.27 1.14 1.13", "H 2.62 1.83 2.62", "H 3.47 2.89 1.46"], "nearest_atoms_of_the_slab": ["O 0.00 0.00 0.00", "Ir 1.72 2.57 -1.21", "O 2.37 0.68 -1.26", "O -0.28 2.45 -1.26", "O 1.07 4.46 -1.16", "O 3.71 2.70 -1.16", "Ir -0.91 4.33 -1.29", "Ir 4.35 0.82 -1.29", "O 3.47 5.20 -0.01", "O 0.86 6.97 -0.01", "O 6.11 3.47 -0.01", "Ir -1.36 0.82 -1.19", "Ir 1.28 -0.94 -1.19", "O -2.64 1.73 -0.01", "O 2.61 -1.78 -0.01", "Ir 2.16 6.08 -1.18", "Ir 4.79 4.32 -1.18", "O -2.89 4.21 -1.21", "O 4.99 -1.06 -1.21", "O -0.04 -0.05 -2.41", "O -1.55 6.21 -1.13", "O 6.33 0.95 -1.13"]}}, "as_the_other_functionals_relaxed_it": {"rev-vdW-DF2": {"lattice_longer_by_percent": 0.6, "bond_from_its_N_to_Ir_ang": 2.12}, "vdW-DF2": {"lattice_longer_by_percent": 3.3, "bond_from_its_N_to_Ir_ang": 2.19}}, "orbital_levels_from_the_vacuum_eV": {"about": "An empty level within 1.2 eV of the vacuum is left out.", "r²SCAN+rVV10": {"free_adsorbate": {"highest_filled": -5.28}}}, "runs_below": "They are those on the slab with its adsorbate, and any that ran out of memory. The references' had like inputs, and are left out with their warnings. The first steps were stopped after six on purpose, which the DFT code can call a failure.", "run_times": ["relaxations with a learned potential, and not DFT (118 atoms): 26 s on one shared H100.", "search for poses with the learned potential PET-MAD-S 1.6.0 and D3 (118 atoms): 1,068 s on 16 vCPUs (AMD EPYC).", "r²SCAN+rVV10 first steps from several poses in the DFT code, 2 runs (118 atoms): 1,311 to 1,824 s each on 8 vCPUs (AMD EPYC, Intel Xeon).", "r²SCAN+rVV10 relaxation, 2 runs (118 atoms): 155 to 353 s each on 8 vCPUs (AMD EPYC).", "r²SCAN+rVV10 single point, 2 runs (118 atoms): 217 to 1,369 s each on 16 vCPUs (AMD EPYC, Intel Xeon).", "rev-vdW-DF2 relaxation (118 atoms): 494 s on 8 vCPUs (Intel Xeon).", "rev-vdW-DF2 single point (118 atoms): 162 s on 16 vCPUs (Intel Xeon).", "vdW-DF2 relaxation (118 atoms): 2,226 s on 8 vCPUs (Intel Xeon).", "vdW-DF2 single point (118 atoms): 256 s on 16 vCPUs (Intel Xeon)."]}